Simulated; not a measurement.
{"formula": "Li4PdPuO6", "space_group": "C2", "property": "relaxed structure and formation energy", "method": {"name": "r²SCAN+U (U = 1 eV on Pu)", "program": "dft", "known_error": "On 18 oxides and halides of Np and Pu in our tests, each left out of the fit of its elements' energies, it missed measured formation enthalpies by 0.04 eV per atom on average, but, partly against estimated enthalpies, it put some halides 0.05 to 0.27 too low."}, "notes": ["DFT took every step of the relaxation. No distortion of lower symmetry was looked for, except any that an order of spins or orbitals brings, so the crystal may be unstable against one.", "The values with spin–orbit coupling rest on a further run, with no atom moved and the spins started along c. All the others leave it out.", "The hull is built from a list of measured and predicted phases of these elements, in the same method. Most of those were relaxed by a learned potential and then loosely by DFT, which in a few left the potential's cell as it was.", "The energies of the metals with a U, and of O₂, F₂ and Cl₂, each have a shift that is fitted to measured formation enthalpies.", "The density takes Pu's mass number as 244.", "A label such as Li1 counts that element's sites, in the structure's order.", "The formation energy is relative to bcc Li, fcc Pd (ferromagnetic in r²SCAN, unlike the real metal; the moments lower that metal by about 10 meV per Pd atom), Pu's fitted energy and O₂'s fitted energy.", "Our list of phases has no other structure of this formula, so none was compared.", "The moments on plutonium are the spins alone, without the orbital moment, which opposes the spin and is usually as large or larger. The real moments on plutonium, and their order, may be quite different, or they may vanish.", "Plutonium has no stable isotope, so this crystal is radioactive.", "Its gap is called direct or indirect in the zone of the magnetic cell, which is twice as large as the crystal's primitive cell and folds its bands.", "The formation energy isn't corrected for spin–orbit coupling.", "In our tests on NpO₂ and PuO₂, the gap in r²SCAN+U was 0.9 to 1.4 eV too narrow (against the measured gaps in McCleskey et al., J. Appl. Phys. 113, 013515, 2013).", "With spin–orbit coupling a gap in r²SCAN+U is usually too narrow, so it needn't be nearer the real one than the gap without.", "r²SCAN+U can choose the wrong magnetic order, or give one to a crystal that really has none."], "caution": "Some of these results are doubtful; see the notes after them.", "values": {"formation_energy_eV_per_atom": -2.118, "energy_above_hull_meV_per_atom": 60, "band_gap_eV": 1.04, "gap_is_direct": false, "least_direct_gap_eV": 1.06, "density_g_per_cm3": 6.42, "volume_Å3_per_atom": 10.22, "magnetic_order": "antiferromagnetic", "kind_of_order_is_decided_in_this_method": true, "net_moment_μB_per_formula_unit": 0.0, "band_gap_with_spin_orbit_eV": 0.89, "dimensions_of_bonding": 3, "is_polar": true, "nearest_neighbours_Å": {"Li–O": 1.98, "Pd–O": 2.03, "Pu–O": 2.2}, "neighbours": {"Li1 and Li2": "6 O (4 at 1.98 to 2.10 and 2 at 2.48 to 2.61 Å) [LiO₆ octahedron, uneven bonds, angles 81 to 104°]", "Li3": "6 O (2 at 2.01, 2 at 2.19 and 2 at 2.43 Å) [LiO₆ octahedron, uneven bonds, angles 81 to 110°]", "Li4": "6 O (2 at 2.16, 2 at 2.19 and 2 at 2.20 Å) [LiO₆ octahedron, angles 81 to 94°]", "Pd": "6 O (2 at 2.03, 2 at 2.04 and 2 at 2.05 Å) [PdO₆ octahedron]", "Pu": "6 O (2 at 2.20 and 4 at 2.22 Å) [PuO₆ octahedron, angles 83 to 94°]", "O1": "4 Li at 2.02 to 2.61 Å, 1 Pd at 2.04 Å and 1 Pu at 2.20 Å", "O2": "4 Li (1 at 1.98, 1 at 2.10 and 2 at 2.19 Å), 1 Pd at 2.03 Å and 1 Pu at 2.22 Å", "O3": "4 Li (3 at 2.01 to 2.16 and 1 at 2.48 Å), 1 Pd at 2.05 Å and 1 Pu at 2.22 Å"}, "shortest_distances_of_other_pairs_Å": {"Li–Li": 2.62, "Li–Pd": 2.89, "Li–Pu": 3.05, "Pd–Pu": 3.06}, "lowest_mixture_of_other_formulas": [{"formula": "Li3PuO4", "space_group": "I4/mmm", "share_of_atoms": 0.444, "formation_energy_eV_per_atom": -2.599, "structure_is_by_analogy": true}, {"formula": "Li2PdO3", "space_group": "C2/m", "share_of_atoms": 0.333, "formation_energy_eV_per_atom": -1.517, "structure_is_from": "the Materials Project"}, {"formula": "Li2PdO2", "space_group": "Immm", "share_of_atoms": 0.139, "formation_energy_eV_per_atom": -1.557, "structure_is_from": "the Materials Project"}, {"formula": "PuO2", "space_group": "Fm-3m", "share_of_atoms": 0.083, "formation_energy_eV_per_atom": -3.613, "structure_is_from": "the Materials Project"}], "energy_above_that_mixture_meV_per_atom": 60}, "structure": {"cell": {"a": 5.259, "b": 9.343, "c": 5.217, "beta": 106.93}, "sites": [["Li", "2a", 0, 0, 0], ["Li", "2a", 0, 0.2808, 0], ["Li", "2a", 0, 0.6016, 0], ["Li", "2b", 0, 0.4662, 0.5], ["Pd", "2b", 0, 0.1321, 0.5], ["Pu", "2b", 0, 0.8005, 0.5], ["O", "4c", 0.2184, 0.2876, 0.7389], ["O", "4c", 0.2419, 0.1308, 0.2585], ["O", "4c", 0.2301, 0.9789, 0.741]], "relaxed_in": "r²SCAN+U (U = 1 eV on Pu)", "before_relaxation": {"source": "a calculated one from the Open Quantum Materials Database", "space_group": "C2", "cell": {"a": 5.275, "b": 9.217, "c": 5.198, "beta": 108.78}, "sites": [["Li", "2a", 0, 0, 0], ["Li", "2a", 0, 0.3023, 0], ["Li", "2a", 0, 0.6231, 0], ["Li", "2b", 0, 0.4752, 0.5], ["Pd", "2b", 0, 0.1413, 0.5], ["Pu", "2b", 0, 0.8092, 0.5], ["O", "4c", 0.2267, 0.2986, 0.7493], ["O", "4c", 0.2371, 0.1368, 0.2571], ["O", "4c", 0.2418, 0.9879, 0.7485]]}}, "notes_on_the_results": {"notes": ["Through their 6 O, Li1 to Li3 each share edges with 8 Li, 2 Pd and 2 Pu, and corners with 2 Li (Li–O–Li 174 to 175°), 2 Pd and 2 Pu. Through its 6 O, Li4 shares edges with 6 Li, 3 Pd and 3 Pu, and corners with 6 Li (Li–O–Li 174 to 175°). Through its 6 O, Pd shares edges with 9 Li and 3 Pu, and corners with 6 Li. Through its 6 O, Pu shares edges with 9 Li and 3 Pd, and corners with 6 Li.", "Started from a learned potential's guess instead, DFT relaxes the crystal into another form, which isn't clearly lower.", "Occupations of the f shells' natural orbitals, out of 1 for each spin, with U = 1 eV on Pu: Pu, majority 0.99 × 2, 0.97 × 2, 0.21, 0.19 × 2 and minority 0.13, 0.12 × 2, 0.05, 0.04 × 2, 0.01. These 5f orbitals are found without spin–orbit coupling, which would mix them, so the real states are combinations of them.", "The electrons with a U may settle in several states, and this is the lowest that a search found in this cell."]}, "run_times": {"relaxation_and_ground_state": ["The learned potential PET-OMat, first guess at the structure, which DFT may not use (12 atoms): 8 s on 4 vCPUs (AMD EPYC).", "r²SCAN+U single point, 14 runs: from 24 s (24 atoms, 18 k-points, spin-polarised, light settings) to 7.5 min (12 atoms, 100 k-points, spin-polarised) on 4 vCPUs (Intel Xeon), summing to 35 min.", "r²SCAN+U single point, 33 runs: from 13 s (24 atoms, 48 k-points, spin-polarised, light settings) to 9.7 min (24 atoms, 168 k-points, spin-polarised) on 16 vCPUs, summing to 42 min.", "r²SCAN+U search for the lowest filling of the orbitals, 5 runs (spin-polarised, light settings): from 35 s to 2.8 min (both of those: 12 atoms, 3×3×3 k-mesh) on 4 vCPUs (Intel Xeon), summing to 9.8 min.", "r²SCAN+U relaxation, 9 runs (12 atoms): from 39 s (175 k-points, 2 steps) to 29 min (192 k-points, spin-polarised, 20 steps) on 16 vCPUs (Intel Xeon), summing to 68 min.", "r²SCAN+U single point with band energies, 3 runs (24 atoms, spin-polarised): from 66 s (32 k-points, bands at 13 k-points) to 6.5 min (144 k-points, bands at 86 k-points) on 16 vCPUs, summing to 11 min.", "r²SCAN+U+SOC single point with band energies, 2 runs (24 atoms, 32 k-points): 4.2 min (bands at 13 k-points) and 18 min (with a search for the band edges over many further k-points) on 16 vCPUs (Intel Xeon).", "Together these used 41 vCPU-hours."]}}